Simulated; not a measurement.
{"formula": "CeRu3B2", "space_group": "P6/mmm", "property": "optical response and colour of a metal", "method": {"name": "r²SCAN", "program": "dft", "known_error": "In our tests on 21 metals, its reflectance near 633 nm missed the measured one by 4 percentage points in the median, but by 19 to 28 in copper, TiN and AuAl₂, and in an earlier test by 38 in VN."}, "notes": ["The spectrum is that of independent particles, without local fields or spin–orbit coupling. The free electrons' damping isn't calculated, but taken as 0.1 eV. The transitions between bands are smeared by 0.1 eV, and their lifetimes, which would smooth peaks and dips, are left out.", "A reflectance is a flat surface's at normal incidence, and the colour is that of its mirror reflection in daylight. They and ε are means over polarisations. The film is free-standing and has that mean ε, and the sunlight is AM1.5G. The sphere is far smaller than the wavelength, and a value for a range is a mean over photon energy. The dip is the lowest clear local minimum from 390 to 750 nm, and its place is only rough.", "Correlation, which makes the electrons of a narrow f band heavier, is left out, so the real plasma energies are probably lower. r²SCAN misplaces the f levels of Ce, so the transitions from or to them are unreliable.", "The lowest plasmon is taken as the first energy at which ε₁ rises through zero with an ε₂ under 2, or under 5 if that zero is sharp. The strongest peak of energy loss can lie far higher. Over 8 eV ε₁ often grazes zero, so the plasmon can be many eV wide, and another zero could have counted. Its energy hasn't been tested against measurement.", "The remaining notes are on the crystal's structure and ground state.", "r²SCAN leaves the 4f electron of trivalent Ce at the Fermi level, which can make an insulator a metal. A partly filled 4f shell has several states in r²SCAN, and a calculation can end in one that is up to 0.1 eV per atom above the lowest."], "values": {"unscreened_plasma_energy_of_free_electrons_eV": 3.91, "least_unscreened_plasma_energy_over_polarisations_eV": 3.22, "polarisation_of_plasmon_and_onset": "along c", "lowest_plasmon_eV": 12.71, "interband_onset_eV": null, "reflectance_percent": {"450 nm": 49, "550 nm": 57, "633 nm": 54, "650 nm": 54}, "permittivity_at_633_nm": {"ε1": 5.4, "ε2": 25}, "dip_in_reflectance": {"wavelength_nm": 420, "reflectance_percent": 47}, "interband_ε2": {"0.5 eV": 50, "0.75 eV": 47, "1 eV": 42, "1.25 eV": 44, "1.5 eV": 26, "2 eV": 26, "3 eV": 18, "5 eV": 8.6}, "colour_CIELAB": {"L*": 80, "a*": -4, "b*": 6, "C*": 7}, "sunlight_absorbed_by_an_opaque_piece_percent": 41, "daylight_through_a_10_nm_film_percent": 18, "width_of_hyperbolic_range_eV": 0.0, "absorption_of_a_small_sphere_in_water_um2_per_um3": {"400 to 700 nm": 12, "700 to 1350 nm": 4.4}, "mean_interband_ε2_from_800_to_2500_nm": 42}, "structure": {"cell": {"a": 5.511, "c": 2.998}, "sites": [["Ce", "1a", 0, 0, 0], ["Ru", "3g", 0.5, 0, 0.5], ["B", "2c", "1/3", "2/3", 0]], "relaxed_in": "r²SCAN", "starting_structure": "a measured one from the Crystallography Open Database"}, "ground_state": {"method": "r²SCAN", "program": "dft", "energy_above_hull_meV_per_atom": 0, "magnetic_order": "none"}, "notes_on_the_results": {"notes": ["The free electrons' plasma energy is 3.91 eV (3.2 across c and 5.0 along c). The plasmon is given for light polarised along c, where the crystal conducts best. That polarisation's ε₁ first rises through zero at 0.92 eV, but with an ε₂ of 22 that is too damped to count as a plasmon. The lowest zero that is sharp, or has little loss, is the plasmon at 12.71 eV.", "For light polarised along c, the ε₂ of the transitions between bands is already over 1 at 0.3 eV, the lowest energy that is looked at, so no onset is given. A clear window, in which it stays under 1 just above the plasmon, is looked for only where the plasmon lies under 5 eV.", "The absorption of a small sphere of it in water has no strong, clear peak between 0.5 and 5 eV, but rises to 60 μm² per μm³ by 5 eV. The sphere's plasmon needs ε₁ near −3.5 and a small ε₂.", "From 5.20 eV to 5.84 eV, ε₁ is negative for one polarisation and positive for another, and that is the widest of several such stretches. But to count as hyperbolic it has to be larger in size than ε₂ in both, and no such range is 0.05 eV wide. Within that stretch it comes nearest at 5.52 eV, where ε is −1.4 + 6.2i across c and 2.0 + 8.8i along c."]}, "run_times": {"this_property": ["r²SCAN single point with independent-particle optics (6 atoms, 960 k-points, 53 empty bands): 6.9 min on 4 vCPUs (AMD EPYC)."]}}